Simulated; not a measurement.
{"formula": "NiAuAl", "space_group": "I4mm", "property": "electric field gradients and quadrupole couplings", "method": {"name": "r²SCAN", "program": "our DFT code", "known_error": "These runs use's own PAW data, which differ from the ground state's."}, "notes": ["The gradients are for atoms at rest. Vzz is the tensor's principal value of largest size. A coupling is the size of eQVzz/h, for the isotope's tabulated quadrupole moment Q (Stone, IAEA, INDC(NDS)-0833, 2021).", "Spin–orbit coupling is left out, which can move the gradients at and beside Au. In our tests it moved some heavy elements' by next to nothing, and Bi's in Bi₂Se₃ by over half."], "caution": "Some of these results are doubtful; see the notes after them.", "values": {"sites": {"Ni": {"Vzz_1e21_V_per_m2": -1.11, "asymmetry": 0.0, "isotope": "61Ni", "quadrupole_coupling_size_MHz": 4.35, "highest_NQR_line_MHz": 2.18}, "Au": {"Vzz_1e21_V_per_m2": -13.0, "asymmetry": 0.0, "Vzz_axis": "along c (along its bonds to Al and Ni)", "isotope": "197Au", "quadrupole_coupling_size_MHz": 171, "highest_NQR_line_MHz": 85.6}, "Al": {"Vzz_1e21_V_per_m2": 1.03, "asymmetry": 0.0, "isotope": "27Al", "quadrupole_coupling_size_MHz": 3.65, "highest_NQR_line_MHz": 1.09}}}, "structure": {"cell": {"a": 3.018, "c": 9.042}, "sites": [["Ni", "2a", 0, 0, 0], ["Au", "2a", 0, 0, 0.3105], ["Al", "2a", 0, 0, 0.6283]], "relaxed_in": "r²SCAN", "starting_structure": "a calculated one from the Alexandria database"}, "ground_state": {"method": "r²SCAN", "program": "our DFT code", "energy_above_hull_meV_per_atom": 85, "magnetic_order": "none"}, "notes_on_the_results": {"notes": ["By Löwdin's projections in our DFT code, Au's d orbitals hold 9.63 electrons, and dxy + dx²−y² − (dxz + dyz)/2 − dz² is +0.03, with z along the axis of Vzz. These counts move charge from anions to cations, so they compare only between sites with like neighbours, and to about 0.03 electron. A positive imbalance makes Vzz more positive, but uneven p orbitals, which aren't counted, often outweigh it.", "The gradient at Au is less sure than the known error says. Those of linear gold(I) were 11 to 38% too small, and those of square-planar gold(III) up to 1.9 mm/s off, most of all where the measured one is near zero.", "The gradient at Ni is less sure than the known error says. In our repeats of gradients over 0.3 × 10²¹ V/m² that passed our other checks, our DFT code's and VASP's sizes differed by over a quarter at 17 of 48 sites of Ni, against 4% of the sites of most other elements.", "At Ni and Al, a coarser mesh of k-points may change the gradient by up to a quarter, or by 0.04 × 10²¹ V/m² where it is small."]}, "run_times": {"this_property": ["Our DFT code, r²SCAN single point with electric field gradients (3 atoms, 25,600 k-points): 72 s on 4 vCPUs (Intel Xeon).", "Our DFT code, r²SCAN single point with electric field gradients on a coarser k-mesh as a check (3 atoms, 9,600 k-points): 37 s on 4 vCPUs (Intel Xeon).", "Our DFT code, r²SCAN single point (3 atoms, 6,561 k-points): 21 s on 4 vCPUs (AMD EPYC).", "Together these used 8.7 vCPU-minutes."]}}